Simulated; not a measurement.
{"subject": "A step of wet etching: the Ti–N bond of Ti(OH)₃–NHTi(OH)₃, attacked in water by two HF, with 3 further water molecules", "context": "The cluster is a free molecule that stands for one site of the oxidised surface of a nitride of Ti, with no lattice to hold it. A metal starts with at most four neighbours here, fewer than it has in many solids, and so may react far more easily than its film. Its levels include its uptake of water, which is taken to be fast, so they aren't like for like with a nonmetal's. It can take up only the case's own few waters, which it shares with any second metal, so it may still have too few. The etchant is met in concentrated HF. Clusters and etchants are crossed systematically, so this needn't be a workable etch, and one step's rate isn't a film's etch rate.", "cluster_smiles": "[OH][Ti]([OH])([OH])[NH:2][Ti:1]([OH])([OH])[OH]", "etchant_smiles": "[FH:3].F", "numbered_atoms": "1 is the centre, 2 leaves it, and 3 or an atom like it attacks. Protons on N, O, S and halogens are free to move, so the names are of the starting forms.", "total_charge": 0, "method": {"search": "A learned potential (OrbMol-v2), with a correction for the solvent that we fitted to DFT, searched at random for the complexes, intermediates and saddles, with protons passing directly or by way of the other molecules. It kept only paths on which the named etchant breaks the named bond, though a water may bind the centre too, and which leave the cluster's other bonds whole. So an attack by another of the molecules, on another bond or on a capping group may be faster. It also left out structures with a further bridge to a metal, which can be much lower. Most of that search ran on a quicker network that we taught to copy the potential, which then refined the lowest. A second search tried more of the waters on each metal, and other ways of sharing them and their protons, at the minima and saddles of the likelier paths, and a third did so again at those that then seemed to decide the barrier. DFT converged those that seemed clearly lower, and ωB97M-V chose among them. B3LYP-D4 binds each of a metal's ligands about 10 kJ/mol more weakly than ωB97M-V. That, and its liking for H₃O⁺, were then allowed for in choosing those forms, the paths and the side wells. All structures are closed shells, so no path by way of radicals, or of the solid's own electrons and holes, was searched.", "structures_and_vibrations": "B3LYP-D4 in PySCF, in a C-PCM continuum of water with SMD's radii (but at least 2 Å for metals), then converged the lowest candidates, followed each saddle downhill to both its ends by relaxations in short steps, and gave the vibrations, by differences of its forces. Its basis is def2-SVP on H to F, and def2-TZVP on heavier atoms without the main groups' f functions, with diffuse functions on N, chalcogens and halogens. Every structure, vibration and energy here is from DFT or beyond. ", "energies": "Final energies are single points by PySCF, in the def2-TZVPD basis with density fitting, in SMD's continuum of water at 25 °C, with SMD18's radii for Br and I and at least 2 Å for each metal. Elements past Kr have def2's scalar-relativistic core potentials, and there is no other relativity, no spin–orbit coupling and no counterpoise correction. The second continuum is C-PCM, with 1.2 times the van der Waals radii (1.32 Å for H, and at least 2.4 Å for metals) and no surface tensions. The values in a vacuum are on the same structures. There most ions with two or more negative charges don't bind their last electrons, which only the basis holds in. CCSD(T) is a composite estimate of its basis limit in a vacuum, with ωB97M-V's solvation energy added: Hartree–Fock in quadruple zeta, MP2's correlation extrapolated from triple and quadruple zeta (both by PySCF), and Psi4's DLPNO-CCSD(T) less its local MP2 in triple zeta, with its normal cut-offs, but for a tight one on pairs and looser ones on triples. The bases are jun-cc-pV(n+d)Z for H, B to F and Al to Cl, cc-pwCVnZ for the d block, and aug-cc-pwCVnZ less its highest diffuse shell for the heavier p block, with core potentials from Cu on. The d block's outer cores and the heavier p block's d shells are correlated, and other cores are frozen. On 14 small reactions of ours, the local approximation was 0.014 eV (0.6% of their mean size) from canonical CCSD(T) on average, and at most 0.04 eV (3%), and bound every complex a little too weakly.", "charges_and_bond_orders": "Charges, Wiberg's bond orders (both in intrinsic atomic orbitals) and frontier levels are ωB97M-V's in SMD. Atoms are numbered by their lines in that point's own structure, and angles are in degrees.", "free_energies": "A free energy adds to each method's energy the zero-point and thermal terms of a rigid rotor and harmonic oscillator, with Grimme's free-rotor entropy for soft modes, at 1 mol/L. Each state is the lowest arrangement that was found for it, with no symmetry number or entropy of conformers, so values are for one bond. Changes of conformer and of hydrogen bonds, the moves of protons away from an intermediate's centre or within the reactants' and products' complexes, and a metal's uptake of water are all taken to be fast.", "barriers_and_rates": "The barrier is the largest rise in free energy along the path, from the separate reactants, their complex, or any intermediate that is reached before that rise's top. B3LYP-D4, with estimated thermal terms, judges which minima off the path are so reached. But where such a minimum seemed deep enough to raise the barrier, and its way in lay within about 30 kJ/mol of that top, ωB97M-V at 25 °C settles it for all methods. Every method's barrier is along the path that is lowest by ωB97M-V, which needn't be its own lowest. Rates are Eyring's, with no tunnelling or recrossing. The continuum is that of pure water at 25 °C at every temperature, which is a rough stand-in for a hot or concentrated bath, and its own entropy is counted in the energy. Bringing molecules together costs a gas's entropy here, so a barrier from the separate reactants probably grows too fast with temperature, by roughly 15 kJ/mol in 100 K, and these rates give no reliable activation energy."}, "known_errors": "These calculations missed their check against measurements, in every method. On 31 measured rates of molecules in water, ωB97M-V's barriers are 13 kJ/mol (17%) off on average, which is over a hundredfold in rate. It orders 49 of 53 clearly different pairs of molecules' rates rightly, but its differences are about as far off as the measured ones are large. Against 19 etch rates of Si, Ge and their compounds, each taken as one site's barrier, it's 27 kJ/mol (30%) off, and orders only 16 of 21 clear pairs rightly, so it doesn't predict selectivities. Its 22 activation energies are 30 kJ/mol (51%) too low on average. No molecule tested an oxidation, fluoride's attack on Si, or any bond of Si or Ge but Si–O, and nothing tested HfO₂, ZrO₂, a low-k film or any III–V compound but AlN. For metals, ωB97M-V's barriers are 15 kJ/mol (29%) too low on average for eight exchanges on dissolved Al and Ga. Against nine etch rates of metals' oxides they are 44 (54%) too low, and order only 8 of 14 clear pairs rightly. In our own tests, three new searches in place of the one, with an earlier and less thorough way of following them up, moved 102 barriers by 4 kJ/mol (6%) on average, 13 of them by over 10, and by at most 26. Converging and vibrating the structures again in a triple-zeta basis on every atom moved 21 smaller cases' barriers by 1.2 kJ/mol (1.4%) on average, and by at most 4. The forces leave out the grid's response. Adding it, on a finer grid, moved 34 structures' free energies by 0.3 kJ/mol on average (0.4% of a typical barrier), and by at most 3.", "separate_reactants": {"about": "The zero of every level is the cluster alone at 1 mol/L, and the etchant together with its waters at 1 mol/L, each in the continuum. That leaves out the coming together of HF and HF from a dilute bath, whose free energy is +4 kJ/mol by ωB97M-V at 1 mol/L, from three waters round each. The cluster's form has NH₂(Ti)(Ti) and O(Ti) in place of the named form's NH(Ti)(Ti) and OH(Ti), since none was found that is clearly lower by ωB97M-V. Its metal has taken up no more water there, so the other levels include any that it then binds.", "cluster": {"centre": "Ti6", "centre's_charge": 1.41, "centre's_neighbours": [{"atoms": "Ti6–N5", "group": "NH₂(Ti), which leaves", "length_ang": 2.113, "bond_order": 0.47, "charge": -0.95, "hydrogen_bonds_accepted": 0}, {"atoms": "Ti6–O7", "group": "OH", "length_ang": 1.856, "bond_order": 0.87, "charge": -0.85, "hydrogen_bonds_accepted": 0, "angle_from_the_leaving_atom": 108}, {"atoms": "Ti6–O8", "group": "O", "length_ang": 1.656, "bond_order": 1.83, "charge": -0.77, "hydrogen_bonds_accepted": 0, "angle_from_the_leaving_atom": 107}, {"atoms": "Ti6–O9", "group": "OH", "length_ang": 1.886, "bond_order": 0.77, "charge": -0.84, "hydrogen_bonds_accepted": 1, "angle_from_the_leaving_atom": 105}], "highest_filled_eV": -11.114, "lowest_empty_eV": 0.473}, "etchant_with_its_waters": {"molecules": "2 HF + 3 H₂O", "highest_filled_eV": -11.835}}, "mechanism": "binding first: the metal takes a new group, beside its waters or in place of one, and the bond breaks afterwards", "lowest_path_found": [{"point": "the reactants' complex", "molecules": "Ti₂H₁₄NO₉⁺ + HF₂⁻", "free_energy_at_25_C_kJ_per_mol": {"ωB97M-V": -58.5, "PBE0-D3(BJ)": -34.4, "r²SCAN-D4": -54.5, "LC-ωPBE-D3(BJ)": -50.4, "ωB97M-V in C-PCM": -64.6}, "energy_without_thermal_terms_by_ωB97M-V_kJ_per_mol": -136.9, "centre": "Ti6", "centre's_charge": 1.39, "centre's_neighbours": [{"atoms": "Ti6–N5", "group": "NH₂(Ti), which leaves", "length_ang": 2.104, "bond_order": 0.52, "charge": -0.93, "hydrogen_bonds_accepted": 0}, {"atoms": "Ti6–O7", "group": "OH", "length_ang": 1.902, "bond_order": 0.76, "charge": -0.82, "hydrogen_bonds_accepted": 1, "angle_from_the_leaving_atom": 91}, {"atoms": "Ti6–O8", "group": "O", "length_ang": 1.644, "bond_order": 1.93, "charge": -0.68, "hydrogen_bonds_accepted": 0, "angle_from_the_leaving_atom": 104}, {"atoms": "Ti6–O9", "group": "OH₂", "length_ang": 2.146, "bond_order": 0.32, "charge": -0.72, "hydrogen_bonds_accepted": 0, "angle_from_the_leaving_atom": 148}, {"atoms": "Ti6–O12", "group": "OH₂", "length_ang": 2.139, "bond_order": 0.33, "charge": -0.71, "hydrogen_bonds_accepted": 0, "angle_from_the_leaving_atom": 86}], "imaginary_modes_counted_as_real_per_cm": ["50i"]}, {"point": "saddle 1", "what": "Between the two ends of its descents, Ti6–F10 forms and H23 moves from F10 to F11.", "unstable_mode_per_cm": "80i", "that_mode_mostly_changes": ["Ti6–F10"], "free_energy_at_25_C_kJ_per_mol": {"ωB97M-V": -31.0, "PBE0-D3(BJ)": -18.0, "r²SCAN-D4": -34.7, "LC-ωPBE-D3(BJ)": -25.0, "ωB97M-V in C-PCM": -39.3}, "energy_without_thermal_terms_by_ωB97M-V_kJ_per_mol": -108.2, "centre": "Ti6", "centre's_charge": 1.41, "centre's_neighbours": [{"atoms": "Ti6–N5", "group": "NH₂(Ti), which leaves", "length_ang": 2.134, "bond_order": 0.48, "charge": -0.93, "hydrogen_bonds_accepted": 0}, {"atoms": "Ti6–O7", "group": "OH", "length_ang": 1.858, "bond_order": 0.9, "charge": -0.83, "hydrogen_bonds_accepted": 0, "angle_from_the_leaving_atom": 93}, {"atoms": "Ti6–O8", "group": "O", "length_ang": 1.649, "bond_order": 1.87, "charge": -0.66, "hydrogen_bonds_accepted": 1, "angle_from_the_leaving_atom": 101}, {"atoms": "Ti6–O9", "group": "OH₂", "length_ang": 2.165, "bond_order": 0.31, "charge": -0.71, "hydrogen_bonds_accepted": 0, "angle_from_the_leaving_atom": 152}, {"atoms": "Ti6–F10", "group": "FH", "length_ang": 3.114, "bond_order": 0.04, "charge": -0.59, "hydrogen_bonds_accepted": 1, "angle_from_the_leaving_atom": 75}, {"atoms": "Ti6–O12", "group": "OH₂", "length_ang": 2.14, "bond_order": 0.33, "charge": -0.73, "hydrogen_bonds_accepted": 0, "angle_from_the_leaving_atom": 91}], "other_changing_bonds": [{"atoms": "F10–H23", "length_ang": 1.12, "bond_order": 0.43}, {"atoms": "F11–H23", "length_ang": 1.171, "bond_order": 0.39}]}, {"point": "intermediate 1", "what": "an intermediate with the bond whole, and a new group other than water on the metal", "molecules": "Ti₂H₁₃NO₈F⁺ + F⁻ + H₂O", "free_energy_at_25_C_kJ_per_mol": {"ωB97M-V": -77.2, "PBE0-D3(BJ)": -55.6, "r²SCAN-D4": -71.3, "LC-ωPBE-D3(BJ)": -74.0, "ωB97M-V in C-PCM": -75.9}, "energy_without_thermal_terms_by_ωB97M-V_kJ_per_mol": -168.9, "centre": "Ti6", "centre's_charge": 1.45, "centre's_neighbours": [{"atoms": "Ti6–N5", "group": "NH₂(Ti), which leaves", "length_ang": 2.092, "bond_order": 0.52, "charge": -0.94, "hydrogen_bonds_accepted": 0}, {"atoms": "Ti6–O7", "group": "OH₂", "length_ang": 2.106, "bond_order": 0.36, "charge": -0.73, "hydrogen_bonds_accepted": 0, "angle_from_the_leaving_atom": 82}, {"atoms": "Ti6–O9", "group": "O", "length_ang": 1.639, "bond_order": 1.95, "charge": -0.67, "hydrogen_bonds_accepted": 0, "angle_from_the_leaving_atom": 111}, {"atoms": "Ti6–F11", "group": "F", "length_ang": 1.883, "bond_order": 0.6, "charge": -0.57, "hydrogen_bonds_accepted": 1, "angle_from_the_leaving_atom": 88}, {"atoms": "Ti6–O12", "group": "OH₂", "length_ang": 2.072, "bond_order": 0.4, "charge": -0.73, "hydrogen_bonds_accepted": 0, "angle_from_the_leaving_atom": 137}]}, {"point": "saddle 2", "what": "Between the two ends of its descents, Ti6–F10 forms.", "unstable_mode_per_cm": "102i", "that_mode_mostly_changes": ["Ti6–F10"], "free_energy_at_25_C_kJ_per_mol": {"ωB97M-V": -66.8, "PBE0-D3(BJ)": -39.3, "r²SCAN-D4": -57.7, "LC-ωPBE-D3(BJ)": -60.2, "ωB97M-V in C-PCM": -73.8}, "energy_without_thermal_terms_by_ωB97M-V_kJ_per_mol": -158.9, "centre": "Ti6", "centre's_charge": 1.44, "centre's_neighbours": [{"atoms": "Ti6–N5", "group": "NH₂(Ti), which leaves", "length_ang": 2.109, "bond_order": 0.5, "charge": -0.93, "hydrogen_bonds_accepted": 0}, {"atoms": "Ti6–O7", "group": "OH₂", "length_ang": 2.104, "bond_order": 0.36, "charge": -0.72, "hydrogen_bonds_accepted": 0, "angle_from_the_leaving_atom": 84}, {"atoms": "Ti6–O9", "group": "O", "length_ang": 1.636, "bond_order": 1.97, "charge": -0.66, "hydrogen_bonds_accepted": 0, "angle_from_the_leaving_atom": 104}, {"atoms": "Ti6–F10", "group": "F", "length_ang": 2.743, "bond_order": 0.07, "charge": -0.71, "hydrogen_bonds_accepted": 2, "angle_from_the_leaving_atom": 95}, {"atoms": "Ti6–F11", "group": "F", "length_ang": 1.878, "bond_order": 0.61, "charge": -0.56, "hydrogen_bonds_accepted": 1, "angle_from_the_leaving_atom": 90}, {"atoms": "Ti6–O12", "group": "OH₂", "length_ang": 2.123, "bond_order": 0.34, "charge": -0.73, "hydrogen_bonds_accepted": 0, "angle_from_the_leaving_atom": 154}]}, {"point": "intermediate 2", "what": "an intermediate with the bond whole, and a new group other than water on the metal", "molecules": "Ti₂H₁₃NO₈F₂ + H₂O", "free_energy_at_25_C_kJ_per_mol": {"ωB97M-V": -114.1, "PBE0-D3(BJ)": -86.0, "r²SCAN-D4": -111.6, "LC-ωPBE-D3(BJ)": -102.1, "ωB97M-V in C-PCM": -128.5}, "energy_without_thermal_terms_by_ωB97M-V_kJ_per_mol": -200.3, "centre": "Ti6", "centre's_charge": 1.48, "centre's_neighbours": [{"atoms": "Ti6–N5", "group": "NH₂(Ti), which leaves", "length_ang": 2.118, "bond_order": 0.49, "charge": -0.96, "hydrogen_bonds_accepted": 0}, {"atoms": "Ti6–O7", "group": "OH₂", "length_ang": 2.163, "bond_order": 0.31, "charge": -0.73, "hydrogen_bonds_accepted": 0, "angle_from_the_leaving_atom": 81}, {"atoms": "Ti6–O9", "group": "O", "length_ang": 1.69, "bond_order": 1.6, "charge": -0.74, "hydrogen_bonds_accepted": 2, "angle_from_the_leaving_atom": 96}, {"atoms": "Ti6–F10", "group": "F", "length_ang": 1.855, "bond_order": 0.68, "charge": -0.58, "hydrogen_bonds_accepted": 0, "angle_from_the_leaving_atom": 92}, {"atoms": "Ti6–F11", "group": "F", "length_ang": 1.879, "bond_order": 0.63, "charge": -0.6, "hydrogen_bonds_accepted": 0, "angle_from_the_leaving_atom": 155}, {"atoms": "Ti6–O14", "group": "OH₂", "length_ang": 2.531, "bond_order": 0.12, "charge": -0.76, "hydrogen_bonds_accepted": 0, "angle_from_the_leaving_atom": 80}]}, {"point": "saddle 3", "what": "Between the two ends of its descents, Ti6–N5 breaks.", "unstable_mode_per_cm": "53i", "that_mode_mostly_changes": ["N5–Ti6"], "free_energy_at_25_C_kJ_per_mol": {"ωB97M-V": -80.5, "PBE0-D3(BJ)": -52.1, "r²SCAN-D4": -79.8, "LC-ωPBE-D3(BJ)": -61.6, "ωB97M-V in C-PCM": -101.7}, "energy_without_thermal_terms_by_ωB97M-V_kJ_per_mol": -154.2, "centre": "Ti6", "centre's_charge": 1.57, "centre's_neighbours": [{"atoms": "Ti6–N5", "group": "NH₂(Ti), which leaves", "length_ang": 2.864, "bond_order": 0.09, "charge": -0.86, "hydrogen_bonds_accepted": 0}, {"atoms": "Ti6–O1", "group": "OH", "length_ang": 1.824, "bond_order": 1.0, "charge": -0.77, "hydrogen_bonds_accepted": 0, "angle_from_the_leaving_atom": 173}, {"atoms": "Ti6–O7", "group": "OH", "length_ang": 1.924, "bond_order": 0.7, "charge": -0.83, "hydrogen_bonds_accepted": 1, "angle_from_the_leaving_atom": 85}, {"atoms": "Ti6–O9", "group": "OH", "length_ang": 1.931, "bond_order": 0.67, "charge": -0.84, "hydrogen_bonds_accepted": 1, "angle_from_the_leaving_atom": 82}, {"atoms": "Ti6–F10", "group": "F", "length_ang": 1.869, "bond_order": 0.65, "charge": -0.58, "hydrogen_bonds_accepted": 0, "angle_from_the_leaving_atom": 77}, {"atoms": "Ti6–F11", "group": "F", "length_ang": 1.868, "bond_order": 0.65, "charge": -0.58, "hydrogen_bonds_accepted": 0, "angle_from_the_leaving_atom": 72}]}, {"point": "the products' complex", "molecules": "TiH₉NO₅ + TiH₆O₄F₂", "free_energy_at_25_C_kJ_per_mol": {"ωB97M-V": -177.6, "PBE0-D3(BJ)": -147.8, "r²SCAN-D4": -174.8, "LC-ωPBE-D3(BJ)": -169.9, "ωB97M-V in C-PCM": -197.5}, "energy_without_thermal_terms_by_ωB97M-V_kJ_per_mol": -256.3, "centre": "Ti6", "centre's_charge": 1.48, "centre's_neighbours": [{"atoms": "Ti6–N5", "group": "NH₃(Ti), which leaves", "length_ang": 6.122, "bond_order": 0, "charge": -0.79, "hydrogen_bonds_accepted": 0}, {"atoms": "Ti6–O7", "group": "OH₂", "length_ang": 2.462, "bond_order": 0.14, "charge": -0.76, "hydrogen_bonds_accepted": 0}, {"atoms": "Ti6–O8", "group": "OH₂", "length_ang": 2.082, "bond_order": 0.39, "charge": -0.73, "hydrogen_bonds_accepted": 0}, {"atoms": "Ti6–O9", "group": "OH₂", "length_ang": 2.15, "bond_order": 0.31, "charge": -0.74, "hydrogen_bonds_accepted": 0}, {"atoms": "Ti6–F10", "group": "F", "length_ang": 1.861, "bond_order": 0.66, "charge": -0.58, "hydrogen_bonds_accepted": 0}, {"atoms": "Ti6–F11", "group": "F", "length_ang": 1.866, "bond_order": 0.65, "charge": -0.59, "hydrogen_bonds_accepted": 0}, {"atoms": "Ti6–O14", "group": "O", "length_ang": 1.669, "bond_order": 1.74, "charge": -0.7, "hydrogen_bonds_accepted": 1}]}], "barrier": {"at_25_C_kJ_per_mol": {"ωB97M-V": 33.5, "PBE0-D3(BJ)": 33.8, "r²SCAN-D4": 31.8, "LC-ωPBE-D3(BJ)": 40.5, "ωB97M-V in C-PCM": 26.8}, "range_over_the_methods_kJ_per_mol": 13.7, "that_range_as_percent_of_ωB97M-V's_barrier": 41, "by_ωB97M-V_it_runs": "from intermediate 2 to saddle 3", "its_parts_by_ωB97M-V_kJ_per_mol": {"energy_in_a_vacuum": 42.6, "the_continuum": 3.5, "zero_point_energy": -11.6, "thermal_enthalpy": 0.7, "minus_T_times_entropy": -1.7}, "the_same_rise_by_the_structures'_B3LYP-D4_kJ_per_mol": 32.5}, "rates": [{"celsius": 25, "barrier_by_ωB97M-V_kJ_per_mol": 33.5, "log10_of_the_rate_per_second_with_1_mol_per_L_of_etchant_with_its_parts_together": {"ωB97M-V": 6.9, "PBE0-D3(BJ)": 6.9, "r²SCAN-D4": 7.2, "LC-ωPBE-D3(BJ)": 5.7, "ωB97M-V in C-PCM": 8.1}}, {"celsius": 80, "barrier_by_ωB97M-V_kJ_per_mol": 33.4, "log10_of_the_rate_per_second_with_1_mol_per_L_of_etchant_with_its_parts_together": {"ωB97M-V": 7.9, "PBE0-D3(BJ)": 7.9, "r²SCAN-D4": 8.2, "LC-ωPBE-D3(BJ)": 6.9, "ωB97M-V in C-PCM": 8.9}}], "net_reaction": {"about": "That bond's reaction with the neutral reagent, between separate molecules in the continuum with no explicit water, each at 1 mol/L but for water, which is pure. The form of [OH][Ti]([OH])([OH])[NH][Ti]([OH])([OH])[OH] that is used has NH₂(Ti)(Ti) and O(Ti) in place of the named form's NH(Ti)(Ti) and OH(Ti), since none was found that is clearly lower by ωB97M-V. The form of [NH2][Ti]([OH])([OH])[OH] that is used has NH₃(Ti) and O(Ti) in place of the named form's NH₂(Ti) and OH(Ti), since none was found that is clearly lower by ωB97M-V. Against eight measured equilibria, ωB97M-V's net reactions are 28 kJ/mol (109%) too favourable for the four in which HF replaces a borate's OH, and 6 (47%) off on average for the rest. Against the NBS tables (Wagman et al., J. Phys. Chem. Ref. Data 11, Suppl. 2, 1982), ωB97M-V in SMD hydrates a lone HF 14 kJ/mol (43%) too weakly, and a water 4 kJ/mol (16%) too strongly, which by itself makes the side with HF too high.", "smiles": "F + [OH][Ti]([OH])([OH])[NH][Ti]([OH])([OH])[OH] >> [NH2][Ti]([OH])([OH])[OH] + [OH][Ti]([OH])([OH])[F]", "free_energy_at_25_C_kJ_per_mol": {"ωB97M-V": -124.3, "PBE0-D3(BJ)": -119.4, "r²SCAN-D4": -127.7, "LC-ωPBE-D3(BJ)": -125.2, "CCSD(T)": -113.6, "ωB97M-V in C-PCM": -127.6}, "energy_without_thermal_terms_by_ωB97M-V_kJ_per_mol": -107.8}, "other_saddles_or_held_points": {"about": "These are the structures' own B3LYP-D4 energies, with no thermal terms, above the reactants' complex. None is on the paths above.", "list": [{"between": ["the products' complex", "intermediate 1"], "is_a_saddle": false, "energy_kJ_per_mol": -8.9, "changing_bonds_ang": ["N–Ti 3.69"]}]}, "starts_in_the_search": 10452, "series": ["M(OH)₃–NHM(OH)₃, in which what changes is the element M", "Ti(OH)₂–NHTi(OH)₃, with OH or OOH on the centre, in which what changes is the number of OOH groups on the centre", "Ti(OH)₃–NHTi(OH)₃ with each etchant"], "structures_ang": {"the separate cluster": ["O -1.784 1.946 2.010", "Ti -0.697 1.406 0.672", "O -1.638 1.159 -0.832", "O 0.791 2.394 0.496", "N 0.000 -0.473 1.007", "Ti 0.756 -1.476 -0.692", "O 0.204 -3.247 -0.620", "O 2.405 -1.331 -0.642", "O 0.018 -0.562 -2.168", "H -1.512 2.512 2.752", "H -1.165 0.615 -1.519", "H 1.281 2.616 -0.314", "H 0.718 -0.446 1.741", "H 0.811 -3.989 -0.480", "H -0.771 -1.042 1.382", "H 0.583 -0.082 -2.792"], "the reactants' complex": ["O 0.384 -2.140 1.442", "Ti -0.319 -0.456 1.586", "O -1.425 1.442 1.511", "O 1.044 0.441 0.724", "N -1.388 -0.633 -0.259", "Ti -0.404 0.484 -1.746", "O -1.017 2.117 -0.988", "O -1.312 0.256 -3.097", "O 1.376 1.487 -2.400", "F 3.008 -1.034 -0.422", "F 3.804 0.601 -1.828", "O 0.913 -1.191 -1.937", "O -0.065 -0.094 3.382", "O -2.268 -1.302 2.342", "H 0.745 -2.515 0.624", "H -1.102 2.096 2.150", "H 1.823 -0.075 0.415", "H -2.358 -0.309 -0.195", "H -1.731 2.602 -1.429", "H -1.327 1.856 0.602", "H 1.386 2.440 -2.214", "H -3.057 -1.312 1.777", "H 3.493 -0.173 -1.158", "H 1.707 -1.268 -1.339", "H 0.534 -2.077 -2.044", "H -0.718 0.224 4.023", "H -1.445 -1.621 -0.522", "H -2.572 -1.004 3.215", "H 2.293 1.157 -2.215"], "saddle 1": ["O -2.200 -1.511 1.527", "Ti -1.116 -0.147 1.893", "O 0.201 1.622 1.963", "O 0.472 -1.086 2.213", "N -1.266 0.568 -0.034", "Ti 0.063 0.036 -1.616", "O -0.554 1.391 -2.729", "O -0.618 -1.373 -2.135", "O 1.960 0.198 -2.648", "F 1.433 2.449 -0.203", "F 3.364 1.317 -0.675", "O 1.512 -0.658 -0.203", "O -1.987 0.592 3.322", "O -2.098 -3.084 -0.602", "H -2.190 -2.157 0.759", "H 0.810 1.651 2.717", "H 0.407 -2.042 2.367", "H -1.271 1.593 -0.025", "H -1.234 1.207 -3.393", "H 0.718 1.927 1.171", "H 1.902 0.702 -3.476", "H -1.577 -3.888 -0.450", "H 2.408 1.944 -0.420", "H 1.225 -0.884 0.726", "H 2.338 -0.135 -0.126", "H -1.651 1.373 3.789", "H -2.183 0.294 -0.403", "H -1.541 -2.524 -1.198", "H 2.672 0.626 -2.111"], "intermediate 1": ["O 0.146 -2.667 -1.032", "Ti 0.127 -0.202 -1.697", "O 1.238 -0.763 -3.092", "O -1.436 -0.459 -0.266", "N 1.626 -0.214 -0.185", "Ti 1.108 -0.241 1.842", "O 1.242 1.849 1.614", "O -1.545 -0.929 -2.970", "O 2.435 -0.414 2.787", "F -2.306 1.105 1.507", "F 0.493 -2.003 1.595", "O -0.566 0.169 2.992", "O -0.056 1.435 -1.870", "O -0.746 2.902 0.344", "H 0.912 -3.120 -1.416", "H 2.204 -1.041 -0.368", "H -1.806 0.197 0.411", "H 2.239 0.589 -0.354", "H 0.478 2.330 1.139", "H 1.578 -0.122 -3.735", "H -1.682 -1.346 0.035", "H -1.315 -1.633 -3.599", "H 1.440 2.350 2.421", "H -1.337 0.588 2.445", "H -0.441 0.715 3.784", "H -0.562 2.460 -0.521", "H -1.438 2.332 0.763", "H -2.345 -1.227 -2.508", "H 0.315 -2.641 -0.066"], "saddle 2": ["O 1.371 -0.117 -2.960", "Ti 0.297 0.484 -1.551", "O 0.985 1.917 -1.044", "O -1.496 0.594 -0.423", "N 1.116 -0.707 -0.008", "Ti 1.051 -0.193 2.037", "O 1.917 1.608 1.377", "O -2.122 -1.974 0.300", "O 2.368 -0.929 2.671", "F -1.012 1.598 1.790", "F -0.384 -1.379 2.284", "O 0.339 0.925 3.695", "O -0.894 -1.697 -2.158", "O -1.126 1.239 -3.059", "H 2.147 0.402 -3.219", "H 0.735 -1.654 -0.099", "H -1.339 1.046 0.480", "H 2.109 -0.798 -0.244", "H 2.887 1.642 1.385", "H -2.970 -2.334 0.600", "H -1.916 -0.272 -0.206", "H -1.555 -1.889 1.098", "H 1.619 1.855 0.444", "H -0.338 1.436 3.143", "H 0.943 1.564 4.107", "H -1.339 -2.028 -1.348", "H -1.097 0.801 -3.925", "H -0.238 -2.372 -2.388", "H -2.057 1.230 -2.780"], "intermediate 2": ["O 1.713 -1.183 -1.322", "Ti 1.151 0.616 -1.269", "O 2.685 1.461 -0.753", "O 0.100 2.480 -0.829", "N 0.525 0.093 0.734", "Ti -1.044 -1.161 1.409", "O -0.136 -2.514 -0.014", "O -2.265 2.222 0.356", "O -2.228 -0.527 0.382", "F -1.282 -0.157 2.951", "F -1.769 -2.757 2.083", "O 1.237 0.990 -3.085", "O -0.885 0.095 -1.778", "O 0.898 -2.106 2.728", "H 0.596 3.128 -0.305", "H 0.351 0.986 1.204", "H -0.807 2.414 -0.405", "H 1.394 -0.254 1.150", "H 0.614 -2.115 -0.548", "H 2.831 2.411 -0.628", "H -1.488 -0.142 -1.012", "H -2.367 1.239 0.408", "H 0.188 -3.349 0.355", "H 0.574 0.737 -3.745", "H 1.968 -1.535 -2.190", "H -1.368 0.725 -2.334", "H 0.560 -2.843 3.262", "H -3.011 2.529 -0.181", "H 1.263 -1.482 3.375"], "saddle 3": ["O -2.786 -2.439 2.662", "Ti 1.381 0.510 -0.281", "O 3.221 0.376 -0.445", "O 1.165 2.308 0.002", "N 1.058 -0.029 1.517", "Ti -1.351 -1.468 2.091", "O -1.034 -2.334 0.402", "O 1.562 0.766 -2.547", "O -2.144 -0.027 1.078", "F -1.218 -0.279 3.528", "F 0.092 -2.453 2.752", "O 1.178 -1.590 -0.753", "O -0.630 0.406 -0.962", "O -0.735 2.197 -3.050", "H 0.298 2.735 0.083", "H 0.948 0.649 2.271", "H -0.724 3.158 -2.920", "H 1.399 -0.914 1.893", "H -1.682 -2.136 -0.292", "H 3.748 -0.008 0.272", "H -1.299 0.316 -0.206", "H -2.333 0.770 1.597", "H -3.443 -2.050 3.263", "H 1.922 -2.148 -0.479", "H 0.346 -1.975 -0.320", "H -0.915 1.103 -1.591", "H -1.285 2.051 -3.836", "H 0.855 1.347 -2.913", "H 2.407 1.159 -2.816"], "the products' complex": ["O -1.296 -1.235 -0.166", "Ti -1.646 0.674 -0.158", "O -3.191 0.778 -1.229", "O -0.398 1.198 -1.143", "N -2.169 2.665 0.699", "Ti 2.633 -1.104 0.224", "O 3.549 -1.913 -1.914", "O 1.026 -2.068 -0.684", "O 2.082 0.452 -1.153", "F 3.364 -2.722 0.784", "F 4.221 -0.134 0.353", "O -3.418 0.052 1.536", "O -0.568 0.610 1.769", "O 1.739 -0.602 1.541", "H 0.320 0.138 1.702", "H 0.061 -1.747 -0.483", "H 4.360 -2.431 -1.796", "H -2.875 2.581 1.435", "H 2.626 1.251 -1.079", "H 3.793 -1.197 -2.520", "H 1.115 0.756 -1.154", "H -0.393 1.426 2.261", "H -3.120 1.169 -2.112", "H -4.118 -0.489 1.138", "H -1.781 -1.790 0.462", "H -1.380 3.183 1.095", "H -2.573 3.258 -0.030", "H 1.096 -2.266 -1.630", "H -3.059 -0.494 2.252"]}, "run_times": ["search by a learned potential (OrbMol-v2) plus a model of solvation (29 atoms): 824 s on 32 vCPUs (AMD EPYC).", "convergence of saddles, with the descents to their ends, by B3LYP-D4 in C-PCM water, in PySCF, 7 runs (29 atoms): 802 to 1,801 s each on 16 vCPUs (AMD EPYC, Intel Xeon).", "relaxation of the lowest candidates by B3LYP-D4 in C-PCM water, in PySCF, 11 runs (29 atoms): 202 to 993 s each on 16 vCPUs (AMD EPYC, Intel Xeon).", "search by a learned potential (OrbMol-v2) plus a model of solvation, 10 runs (10 to 29 atoms): 38 to 1,599 s each on 16 vCPUs (AMD EPYC, Intel Xeon).", "vibrations by B3LYP-D4 in C-PCM water, in PySCF, 10 runs (29 atoms): 975 to 1,570 s each on 32 vCPUs (AMD EPYC, Intel Xeon).", "def2-TZVPD single points in PySCF, in four functionals in SMD water, and in ωB97M-V also in C-PCM and a vacuum, 16 runs (29 atoms): 877 to 1,638 s each on 8 vCPUs (AMD EPYC, Intel Xeon).", "relaxation of the lowest candidates by B3LYP-D4 in C-PCM water, in PySCF, 2 runs (16 atoms): 279 to 288 s each on 8 vCPUs (AMD EPYC).", "vibrations by B3LYP-D4 in C-PCM water, in PySCF, 2 runs (16 atoms): 328 to 346 s each on 16 vCPUs (AMD EPYC).", "def2-TZVPD single points in PySCF, in four functionals in SMD water, and in ωB97M-V also in C-PCM and a vacuum, 7 runs (2 to 16 atoms): 11 to 604 s each on 4 vCPUs (AMD EPYC).", "relaxation of the lowest candidates by B3LYP-D4 in C-PCM water, in PySCF, 5 runs (2 to 13 atoms): 12 to 132 s each on 4 vCPUs (AMD EPYC).", "vibrations by B3LYP-D4 in C-PCM water, in PySCF, 5 runs (2 to 13 atoms): 7 to 180 s each on 4 vCPUs (AMD EPYC, Intel Xeon).", "search by a learned potential (OrbMol-v2) plus a model of solvation, 3 runs (2 to 10 atoms): 11 to 238 s each on 4 vCPUs (AMD EPYC)."]}